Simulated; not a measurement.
{"formula": "CaNi4Ge2", "space_group": "P4_2/mnm", "property": "optical response and colour of a metal", "method": {"name": "r²SCAN", "program": "dft", "known_error": "In our tests on 21 metals, its reflectance near 633 nm missed the measured one by 4 percentage points in the median, but by 19 to 28 in copper, TiN and AuAl₂, and in an earlier test by 38 in VN."}, "notes": ["The spectrum is that of independent particles, without local fields or spin–orbit coupling. The free electrons' damping isn't calculated, but taken as 0.1 eV. The transitions between bands are smeared by 0.1 eV, and their lifetimes, which would smooth peaks and dips, are left out.", "A reflectance is a flat surface's at normal incidence, and the colour is that of its mirror reflection in daylight. They and ε are means over polarisations. The film is free-standing and has that mean ε, and the sunlight is AM1.5G. The sphere is far smaller than the wavelength, and a value for a range is a mean over photon energy.", "The lowest plasmon is taken as the first energy at which ε₁ rises through zero with an ε₂ under 2, or under 5 if that zero is sharp. The strongest peak of energy loss can lie far higher. Over 8 eV ε₁ often grazes zero, so the plasmon can be many eV wide, and another zero could have counted. Its energy hasn't been tested against measurement."], "caution": "The crystal's structure or ground state is in some doubt; see the notes after the results.", "structure": {"cell": {"a": 7.262, "c": 3.702}, "sites": [["Ca", "2a", 0, 0, 0], ["Ni", "8i", 0.1546, 0.5835, 0], ["Ge", "4f", 0.2764, 0.2764, 0]], "relaxed_in": "r²SCAN", "starting_structure": "a calculated one from the Alexandria database"}, "values": {"unscreened_plasma_energy_of_free_electrons_eV": 3.53, "least_unscreened_plasma_energy_over_polarisations_eV": 2.72, "polarisation_of_plasmon_and_onset": "along c", "lowest_plasmon_eV": 16.67, "interband_onset_eV": null, "reflectance_percent": {"450 nm": 54, "550 nm": 56, "633 nm": 61, "650 nm": 62}, "permittivity_at_633_nm": {"ε1": -7.7, "ε2": 17}, "interband_ε2": {"0.5 eV": 67, "0.75 eV": 42, "1 eV": 35, "1.25 eV": 38, "1.5 eV": 29, "2 eV": 16, "3 eV": 8.3, "5 eV": 5.5}, "plasmonic_quality_−ε1/ε2_at_633_nm": 0.44, "colour_CIELAB": {"L*": 80, "a*": 2, "b*": 4, "C*": 4}, "sunlight_absorbed_by_an_opaque_piece_percent": 38, "daylight_through_a_10_nm_film_percent": 29, "width_of_hyperbolic_range_eV": 0.0, "absorption_of_a_small_sphere_in_water_um2_per_um3": {"400 to 700 nm": 22, "700 to 1350 nm": 4.4}, "mean_interband_ε2_from_800_to_2500_nm": 40}, "ground_state": {"method": "r²SCAN", "program": "dft", "energy_above_hull_meV_per_atom": 15, "magnetic_order": "none"}, "notes_on_the_results": {"notes": ["The free electrons' plasma energy is 3.53 eV (2.7 across c and 4.7 along c). The plasmon is given for light polarised along c, where the crystal conducts best. That polarisation's ε₁ first rises through zero at 3.31 eV, but with an ε₂ of 9.1 that is too damped to count as a plasmon. The lowest zero that is sharp, or has little loss, is the plasmon at 16.67 eV.", "For light polarised along c, the ε₂ of the transitions between bands is already over 1 at 0.3 eV, the lowest energy that is looked at, so no onset is given. A clear window, in which it stays under 1 just above the plasmon, is looked for only where the plasmon lies under 5 eV.", "At 633 nm, depending on the polarisation, it reflects 62% across c and 60% along c, a contrast of 3 points by the unrounded values.", "The absorption of a small sphere of it in water has no strong, clear peak between 0.5 and 5 eV, but rises to 70 μm² per μm³ by 5 eV. The sphere's plasmon needs ε₁ near −3.5 and a small ε₂.", "From 4.41 eV to 5.93 eV, ε₁ is negative for one polarisation and positive for another, and that is the widest of several such stretches. But to count as hyperbolic it has to be larger in size than ε₂ in both, and no such range is 0.05 eV wide. Within that stretch it comes nearest at 5.17 eV, where ε is 1.2 + 5.2i across c and −1.2 + 5.3i along c.", "The remaining notes are on the crystal's structure and ground state.", "Learned potentials relaxed some other structures of this formula and put them higher, and DFT didn't calculate them, so one may still be lower."]}, "run_times": {"this_property": ["r²SCAN single point with independent-particle optics (14 atoms, 300 k-points, 150-point k-mesh for the optics, 223 bands, k·p interpolation between the k-points): 2.5 min on 4 vCPUs (AMD EPYC)."]}}